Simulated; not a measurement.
{"formula": "BaSn3S6", "space_group": "P2_1/m", "property": "Bader charges", "method": {"name": "r²SCAN+rVV10, with Bader's analysis of the density", "program": "our DFT code", "known_error": "In our tests on over 100 crystals, our DFT code's and VASP's mean charges of an element differed by 0.01 e in the median, and by about 0.3 e at most, in perchlorates, where our DFT code's match a calculation with all the electrons."}, "notes": ["Sites are numbered by element in the order of the structure's list, and are given only where an element's atoms differ by 0.05 e or more.", "A Bader charge is not an oxidation state: in a salt it's usually smaller, and in an alloy it also counts how the atoms share the space.", "Our own script averages the atoms' charges, and gives any maximum of the density on a bond between two like atoms of a non-metal or metalloid to those atoms.", "The values leave out spin–orbit coupling."], "caution": "The crystal's structure or ground state is in some doubt; see the notes after the results.", "values": {"mean_charges_e": {"Ba": 1.47, "Sn": 1.48, "S": -0.98}, "charges_of_unlike_sites_e": {"Sn1": 1.68, "Sn2": 1.65, "Sn3": 1.1, "S1": -1.09, "S2": -0.96, "S3": -0.89, "S4": -1.02, "S5": -0.84, "S6": -1.11}, "mean_basin_volumes_Å3": {"Ba": 25.1, "Sn": 17.5, "S": 27.8}}, "structure": {"cell": {"a": 11.617, "b": 3.894, "c": 11.729, "beta": 112.77}, "sites": [["Ba", "2e", 0.1353, 0.25, 0.3906], ["Sn", "2e", 0.2324, 0.25, 0.7704], ["Sn", "2e", 0.471, 0.25, 0.3415], ["Sn", "2e", 0.8558, 0.25, 0.9909], ["S", "2e", 0.0384, 0.25, 0.8111], ["S", "2e", 0.2573, 0.25, 0.1775], ["S", "2e", 0.4464, 0.25, 0.7447], ["S", "2e", 0.6306, 0.25, 0.5591], ["S", "2e", 0.6751, 0.25, 0.0732], ["S", "2e", 0.8547, 0.25, 0.3921]], "relaxed_in": "r²SCAN+rVV10", "starting_structure": "a calculated one from the Alexandria database"}, "ground_state": {"method": "r²SCAN+rVV10", "program": "our DFT code", "energy_above_hull_meV_per_atom": 64, "magnetic_order": "none"}, "notes_on_the_results": {"notes": ["The remaining notes are on the crystal's structure and ground state.", "At its size, the gap in r²SCAN+rVV10 is typically 20 to 40% too narrow, by our tests, and can be under half the real one."]}, "run_times": {"this_property": ["Our DFT code, r²SCAN+rVV10 single point with Bader charges (20 atoms, 90 k-points): 22 s on 16 vCPUs (AMD EPYC)."]}}